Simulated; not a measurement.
{"property": "capture of carriers at a defect's level", "host": "Hf₀.₅Zr₀.₅O₂ in hafnia's polar orthorhombic form, with Hf and Zr in alternate (001) planes", "formula": "HfZrO4", "space_group": "Pc", "defect": "Mg on a site of Hf next to W on a site of Hf", "symbol": "Mg_Hf–W_Hf", "level": "(-1/-2)", "series": ["Capture at the levels of Mg_Hf–W_Hf in Hf₀.₅Zr₀.₅O₂ in hafnia's polar orthorhombic form, with Hf and Zr in alternate (001) planes", "Capture at the (-1/-2) level of Mg_Hf in Hf₀.₅Zr₀.₅O₂ in hafnia's polar orthorhombic form, with Hf and Zr in alternate (001) planes, alone and with a neighbouring defect", "Capture at the (-1/-2) level of W_Hf in Hf₀.₅Zr₀.₅O₂ in hafnia's polar orthorhombic form, with Hf and Zr in alternate (001) planes, alone and with a neighbouring defect"], "method": "Every value is calculated by DFT, and not measured, in our plane-wave PAW DFT code. Each is under its method's name: the screened hybrid HSE06; DD-r²SCAN, which is r²SCAN with a share of 1/ε∞ = 0.205 of unscreened exact exchange; the middle-range hybrid HISS; or plain r²SCAN, whose gap is too narrow. The cell has 144 sites, on r²SCAN's lattice, with one mean-value k-point and smooth cutoffs centred on 510 eV (HSE06 and HISS) and 540 eV (DD-r²SCAN and r²SCAN). Each charge's start came from a search of many sites, shapes and spins in r²SCAN and HSE06, on an earlier build. HSE06 relaxed those starts. To find two states that a downhill path joins, one charge's structure is then given the other charge and relaxed. Each method relaxed both states at those spins, and followed each along the line through the minima, with closed shells kept unpolarised. Lower electronic states were searched for at both minima's structures, and not at the other points. The points take a looser SCF tolerance than the default, which moved a test's energy by under 0.2 meV. Where the carrier leaves its orbital on the defect, the difference of the two curves is extended as a straight line. Levels have Kumagai and Oba's correction (Phys. Rev. B 89, 195205), and count from that method's own band edges. The ions beyond the cell are added, as a second vibration that a point charge displaces, to the relaxation energies, Huang–Rhys factors, light, barriers and cross-sections. Cross-sections follow Alkauskas, Yan and Van de Walle (Phys. Rev. B 90, 075202), on each method's anharmonic curves. All take HSE06's electron–phonon coupling with the bands within 26 meV of the edge, uncorrected for the cell's charge, and a point charge's Sommerfeld factor at HSE06's harmonic mean mass. That analysis is by our own code. There is no spin–orbit coupling, dispersion term, vibrational entropy or narrowing of the gap by vibrations.", "lab_check": {"result": "This kind missed most of the marks that were set before it was compared with measurements. Only its levels passed. The figures are HSE06's, mostly for Si, Ge and GaN, and no gate oxide or silicon nitride was checked.", "levels": "Passed in HSE06 and DD-r²SCAN, and missed in the other two. 55 of 57 were found, and missed by 0.13 eV on average (10% of the gap), and by up to 0.67. DD-r²SCAN's missed by 0.13, HISS's by 0.18 and r²SCAN's by 0.28. Differences within a host missed by 0.14 eV, which is 90% of their mean size, though those over 0.2 eV had the right sign in 93% of pairs. The only three in oxides (Ga₂O₃ and ZnO) were all about 0.4 eV too shallow (34 to 71% of their depth). HSE06's gaps of GaN and AlN are 8% too narrow, and the other hybrids' 5 to 16% too wide. Oxides' gaps may be further off.", "relaxation_energies": "Missed. 20 were too large by 0.17 eV on average (53% of the measured mean), as an offset and not a factor, and the other hybrids' were larger still. In GaN about 0.07 eV of that comes from how the measured ones are defined. Changes within a host were good to 28%, and those over 0.1 eV had the right sign in 96% of pairs. Ten phonon energies were 37% too low, largely as they leave out the ions beyond the cell.", "light": "Missed. All 16 energies were too low, by 0.45 eV on average (17%; DD-r²SCAN's missed by 12% and HISS's by 11%) and by up to 1.3 in ZnO, though changes over 0.2 eV within a host all had the right sign. Ten widths in GaN were within 11% on average, but their order was unreliable.", "cross_sections": "Missed badly. 30 of 44 got a value. The 16 that release under three times their relaxation energy were off by a median factor of 10, and by up to 10⁵. The other 14 were off by a median factor of about 6,000, and by up to 10¹⁰ or more, nearly all too low, as were all 7 at attractive centres.", "barriers": "Missed. The cross-sections' own had a value for only 11, which missed by 0.02 eV on average, or as much as their size. Of the 16 classical barriers on the curves, 8 were under 0.1 eV, and the rest were 0.12 to 2.3 eV. So a high barrier or a small cross-section here doesn't show that the real capture is slow."}, "known_error": "A random sample, of 69 levels of 25 defects, was repeated in HSE06 in a cell about twice as large, at one k-point. In gaps over 2 eV the levels moved by 0.3% of the gap on average, the relaxation energies by 1.5% of their mean and the barriers by 5% of theirs. In narrower gaps those were 1.3%, 7% and 27%, the last mostly in a few cases. Cross-sections typically moved under twofold, but at worst by over 10⁵ (in Ge). By the later, fuller set of those repeats, about one in nine distances between the minima, and one in seven Huang–Rhys factors, moved by 10% or more. Searching 26 crossings in all coordinates changed their barriers by about 20% of their mean, and lowered 5 by over 0.1 eV. In a small cell, VASP's HSE06 repeated 172 sums of the two relaxation energies to 0.3% of their mean in the wider gaps, and to 0.5% in the narrower. In one more it ended in another electronic state, and was 55% higher. A barrier that rests on an extended curve is rough. Searching 61 defects again, with three times the random moves, found a lower state at 7 of their 183 stable charges (4%).", "definitions": "Q is the mass-weighted distance along the straight line from the higher charge's minimum (x = 0) to the lower's (x = 1). A charge's relaxation energy is its energy at the other's structure above its own minimum. Its phonon energy is from the cell's curvature along Q about that minimum, and its Huang–Rhys factor counts the phonons in its relaxation. A barrier on the curves is the least classical energy at which the two states meet, with the carrier at its band's edge. Tunnelling or a crossing off the line can make a real activation energy far lower, and a repulsive centre's field adds to it. Marcus's is (released − λ)²/4λ, for the mean relaxation energy λ, where the two are within twofold. A capture is inverted if it releases more than the final charge's relaxation energy. Light's energies are vertical ones, between the level and that band's edge. They're given where they lie in the gap and both charges keep the carrier on the defect, and don't show that it glows. A width is at half height, for a Gaussian. It takes one vibration along the line for all those in the cell, and so is narrower than they would give wherever soft and stiff ones both take part. A cross-section is for direct capture by many phonons alone, into one final structure, and is the coefficient over √(3kT/m), with the density-of-states mass. It leaves out capture through excited or hydrogen-like states, other vibrations, Auger capture and light, so a real one can be far larger. The carrier is taken to be in its band, though many oxides trap holes by themselves. A host's atom between the sites, with an empty site beside it, has sometimes just swung aside by about 1 Å, with its bonds whole. A small v is a vacancy.", "notes_with_values_in_HSE06_unless_they_name_another_method": ["In this host HSE06 traps a hole with no defect, about 0.35 eV from its band's edge. So a defect binds one only by as much as its level is deeper than that."], "band_gap_eV": {"HSE06": 5.62, "DD-r²SCAN": 6.33, "HISS": 6.49, "r²SCAN": 4.47}, "level_above_valence_band_eV": {"HSE06": 3.87, "DD-r²SCAN": 4.12, "HISS": 4.32, "r²SCAN": 3.18}, "distance_between_the_minima_u½Å": {"HSE06": 1.61, "DD-r²SCAN": 1.62, "HISS": 1.57, "r²SCAN": 1.59}, "longest_move_of_an_atom_Å": {"HSE06": 0.14, "DD-r²SCAN": 0.15, "HISS": 0.15, "r²SCAN": 0.15}, "part_of_each_relaxation_energy_from_ions_beyond_the_cell_eV": 0.29, "states": [{"charge": -1, "net_spin_μB": 1, "structure_in_HSE06": "One Mg lies on a 7-fold site of Hf, with 6 O at 2.06 to 2.26 Å. One W lies on a 7-fold site of Hf, with 7 O at 1.92 to 2.27 Å. Those two atoms are 3.64 Å apart.", "relaxation_energy_eV": {"HSE06": 0.93, "DD-r²SCAN": 0.97, "HISS": 1.02, "r²SCAN": 0.85}, "phonon_energy_meV": {"HSE06": 47, "DD-r²SCAN": 48, "HISS": 51, "r²SCAN": 44}, "Huang_Rhys_factor": {"HSE06": 17.0, "DD-r²SCAN": 18.0, "HISS": 18.0, "r²SCAN": 16.0}}, {"charge": -2, "net_spin_μB": 2, "structure_in_HSE06": "One Mg lies on a 7-fold site of Hf, with 7 O at 2.06 to 2.53 Å. One W lies on a 7-fold site of Hf, with 7 O at 2.02 to 2.29 Å. Those two atoms are 3.57 Å apart.", "relaxation_energy_eV": {"HSE06": 0.92, "DD-r²SCAN": 0.97, "HISS": 1.02, "r²SCAN": 0.83}, "phonon_energy_meV": {"HSE06": 45, "DD-r²SCAN": 46, "HISS": 49, "r²SCAN": 42}, "Huang_Rhys_factor": {"HSE06": 18.0, "DD-r²SCAN": 18.0, "HISS": 18.0, "r²SCAN": 16.0}}], "electron_capture": {"reaction": "Mg_Hf–W_Hf(-1) + e⁻ → Mg_Hf–W_Hf(-2)", "centre": "repulsive", "energy_released_eV": {"HSE06": 1.75, "DD-r²SCAN": 2.21, "HISS": 2.17, "r²SCAN": 1.29}, "barrier_on_the_curves_eV": {"r²SCAN": 0.07}, "Marcus's_barrier_eV": {"HSE06": 0.18, "DD-r²SCAN": 0.4, "HISS": 0.33, "r²SCAN": 0.06}, "emitted_light_eV": {"HSE06": 0.82, "DD-r²SCAN": 1.24, "HISS": 1.15, "r²SCAN": 0.46}, "its_width_at_0_K_eV": {"HSE06": 0.54, "DD-r²SCAN": 0.55, "HISS": 0.58}, "absorbed_light_that_frees_the_carrier_eV": {"HSE06": 2.68, "DD-r²SCAN": 3.18, "HISS": 3.19, "r²SCAN": 2.14}, "doubts_on_the_cross_section": "With the coupling at Mg_Hf–W_Hf(-1) instead, HSE06 gives 7e-21 cm².", "direct_multiphonon_cross_section_at_300_K_cm²": {"HSE06": 1.2e-19, "DD-r²SCAN": 1.5e-21, "HISS": 7e-21, "r²SCAN": 1.6e-18}, "its_range_among_the_hybrids_in_decades": 1.9, "in_HSE06": {"coupling_eV_per_u½Å": 0.0079, "coupling_taken_at": "Mg_Hf–W_Hf(-2)", "Sommerfeld_factor_at_300_K": 0.015, "coefficient_at_300_K_cm³_per_s": 1e-12, "cross_section_cm²": {"150 K": 2e-20, "450 K": 4e-19}, "its_activation_energy_near_300_K_eV": 0.07}}, "hole_capture": {"reaction": "Mg_Hf–W_Hf(-2) + h⁺ → Mg_Hf–W_Hf(-1)", "centre": "attractive", "energy_released_eV": {"HSE06": 3.87, "DD-r²SCAN": 4.12, "HISS": 4.32, "r²SCAN": 3.18}, "barrier_rests_on_an_extended_curve_in": "HSE06, DD-r²SCAN, HISS and r²SCAN", "barrier_on_the_curves_eV": {"HSE06": "over 2.5", "DD-r²SCAN": "over 2.5", "HISS": "over 2.5"}, "Marcus's_barrier_eV": {"HSE06": 2.33, "DD-r²SCAN": "over 2.5", "HISS": "over 2.5", "r²SCAN": 1.63}, "emitted_light_eV": {"HSE06": 2.94, "DD-r²SCAN": 3.16, "HISS": 3.31, "r²SCAN": 2.33}, "its_width_at_0_K_eV": {"HSE06": 0.54, "DD-r²SCAN": 0.55, "HISS": 0.57, "r²SCAN": 0.51}, "absorbed_light_that_frees_the_carrier_eV": {"HSE06": 4.8, "DD-r²SCAN": 5.09, "HISS": 5.34, "r²SCAN": 4.01}, "doubts_on_the_cross_section": "In HSE06 the capture releases over three times its relaxation energy, where one vibration gives far too little, and other routes usually take over. The coupling along the line is very weak, as it is where symmetry forbids it, so other vibrations, or a band just past the edge, may carry the capture. An attractive centre often captures much faster through its hydrogen-like states.", "direct_multiphonon_cross_section_at_300_K_cm²": {"HSE06": "under 1e-24", "DD-r²SCAN": "under 1e-24", "HISS": "under 1e-24", "r²SCAN": "under 1e-24"}, "in_HSE06": {"coupling_eV_per_u½Å": 0.0034, "coupling_taken_at": "Mg_Hf–W_Hf(-1)", "Sommerfeld_factor_at_300_K": 18.0}}, "agreement_between_methods": {"the_level_lies": {"in the gap's upper half": "HSE06, DD-r²SCAN, HISS and r²SCAN"}, "the_lower_barrier_on_the_curves_is": {"the electron's": "HSE06, DD-r²SCAN, HISS and r²SCAN"}, "the_electron's_capture_is": {"inverted": "HSE06, DD-r²SCAN, HISS and r²SCAN"}, "the_hole's_capture_is": {"inverted": "HSE06, DD-r²SCAN, HISS and r²SCAN"}, "range_of_λ_among_the_hybrids_as_percent_of_its_mean": 9}, "atoms_in_HSE06": {"orbital_that_takes_the_carrier": "By Löwdin's projections at x = 0.5 and one k-point, which can make like atoms differ, it has 70% on W1 (mostly d), and 1% on the half of the atoms that is furthest from the defect.", "bonds_and_near_distances_that_change_most_Å_from_-1_to_-2": ["O1–Mg1 2.708 → 2.528", "O2–W1 1.950 → 2.060", "O1–W1 1.919 → 2.023", "Hf1–O2 2.241 → 2.140", "Zr1–O2 2.210 → 2.133", "O6–W1 2.066 → 2.129"], "columns": "atom | place at x = 0, in Å from the defect's middle | move to x = 1, in Å | moments at x = 0 and 1, in μB | Bader charges likewise", "nearest_atoms": ["Mg1 | 1.34 1.22 0.06 | -0.05 -0.02 -0.03 | 0.00 0.01 | 1.77 1.77", "W1 | -1.34 -1.22 -0.06 | 0.01 0.02 0.03 | 0.76 1.53 | 2.90 2.50", "O1 | -0.52 -0.11 -1.39 | 0.10 0.11 0.01 | 0.02 0.05 | -1.27 -1.32", "O2 | -2.25 -2.79 -0.79 | -0.03 -0.09 0.02 | 0.05 0.06 | -1.31 -1.34", "O3 | -0.89 -2.18 1.61 | 0.04 -0.05 0.04 | 0.00 0.03 | -1.31 -1.33", "O4 | -2.71 -0.31 1.18 | -0.06 0.03 0.01 | 0.03 0.05 | -1.34 -1.35", "O5 | 0.32 2.77 -0.84 | 0.01 0.03 0.02 | 0.00 0.00 | -1.41 -1.41", "O6 | 0.32 -2.25 -0.74 | 0.01 -0.03 -0.07 | 0.02 0.04 | -1.32 -1.34", "O7 | 1.81 2.15 1.87 | -0.01 -0.01 -0.01 | 0.00 0.00 | -1.39 -1.39", "O8 | 3.01 2.20 -0.85 | 0.00 -0.01 0.00 | 0.00 0.00 | -1.40 -1.40", "O9 | -0.17 0.13 1.13 | -0.01 0.01 0.03 | 0.03 0.04 | -1.37 -1.37", "O10 | 2.53 -0.24 1.24 | -0.01 -0.01 -0.01 | 0.00 0.00 | -1.40 -1.40", "O11 | 2.32 -0.26 -1.34 | 0.04 -0.03 -0.01 | 0.00 0.00 | -1.41 -1.42", "O12 | -2.98 -0.26 -1.28 | 0.01 0.01 -0.03 | 0.01 0.02 | -1.34 -1.35", "Zr1 | -1.68 -3.91 -2.60 | -0.01 0.03 0.05 | 0.01 0.02 | 2.73 2.73", "Hf1 | -4.02 -3.93 -0.03 | 0.02 0.01 -0.01 | 0.01 0.01 | 2.78 2.77"]}, "curves_in_HSE06": {"columns": "x | Q in u½Å | the cell's energy in eV above its own minimum, of Mg_Hf–W_Hf(-1) | of Mg_Hf–W_Hf(-2). Brackets mark a point that the curve leaves out, as one charge's electrons are changing their state there or before it, and a dash one that wasn't obtained.", "points": ["-1.84 | -2.97 | 2.611 | –", "-1.37 | -2.21 | 1.412 | (3.241)", "-0.92 | -1.48 | 0.611 | 2.334", "-0.46 | -0.74 | 0.147 | 1.361", "0.00 | 0.00 | 0.000 | 0.639", "0.25 | 0.40 | 0.042 | 0.358", "0.50 | 0.81 | 0.166 | 0.158", "0.75 | 1.21 | 0.369 | 0.039", "1.00 | 1.61 | 0.647 | 0.000", "1.47 | 2.37 | 1.366 | 0.137", "1.99 | 3.20 | 2.432 | 0.596", "2.52 | 4.05 | 3.820 | 1.398", "3.07 | 4.95 | (5.528) | 2.600"]}, "host_crystal": {"primitive_cell_Å": ["0.0000 5.0511 0.0000", "-0.0077 0.0000 5.0781", "5.2654 0.0000 -0.0080"], "supercell_matrix": [[-2, 1, -1], [1, -2, -1], [-1, -2, 1]], "nearest_image_Å": 12.5, "means_over_directions_in_r²SCAN": {"optical_permittivity": 4.88, "static_permittivity": 23.6, "mean_longitudinal_optical_phonon_meV": 83}, "masses_of_one_band_and_valley_in_HSE06": {"electron": {"density_of_states": 1.8, "harmonic_mean": 1.8}, "hole": {"density_of_states": 2.5, "harmonic_mean": 1.7}}}, "run_times": ["HSE06 relaxation and search for lower electronic states in our DFT code, 3 runs (144 atoms): 31 to 47 s each on one H100.", "HSE06 in our DFT code: both charges' relaxations, the points of both curves, and the searches for lower electronic states (144 atoms): 346 s on one H100.", "HSE06 relaxation of the perfect supercell, and band edges in the primitive cell, in our DFT code (144 atoms): 24 s on one H200.", "HSE06 electron–phonon couplings with the band edges in our DFT code (144 atoms): 189 s on one H100.", "DD-r²SCAN in our DFT code: both charges' relaxations, the points of both curves, and the searches for lower electronic states (144 atoms): 383 s on one H100.", "DD-r²SCAN relaxation of the perfect supercell, and band edges in the primitive cell, in our DFT code (144 atoms): 24 s on one H200.", "HISS in our DFT code: both charges' relaxations, the points of both curves, and the searches for lower electronic states (144 atoms): 416 s on one H100.", "HISS relaxation of the perfect supercell, and band edges in the primitive cell, in our DFT code (144 atoms): 34 s on one H200.", "r²SCAN in our DFT code: both charges' relaxations, the points of both curves, and the searches for lower electronic states (144 atoms): 1,207 s on 32 vCPUs (Intel Xeon 6975P-C).", "r²SCAN relaxation of the perfect supercell, and band edges in the primitive cell, in our DFT code (144 atoms): 17 s on 32 vCPUs (AMD EPYC)."]}